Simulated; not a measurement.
{"formula": "Cd2OSe", "space_group": "Pnma", "property": "optical response and colour of a metal", "method": {"name": "r²SCAN", "program": "dft", "known_error": "In our tests on 21 metals, its reflectance near 633 nm missed the measured one by 4 percentage points in the median, but by 19 to 28 in copper, TiN and AuAl₂, and in an earlier test by 38 in VN."}, "notes": ["The spectrum is that of independent particles, without local fields or spin–orbit coupling. The free electrons' damping isn't calculated, but taken as 0.1 eV. The transitions between bands are smeared by 0.1 eV, and their lifetimes, which would smooth peaks and dips, are left out.", "A reflectance is a flat surface's at normal incidence, and the colour is that of its mirror reflection in daylight. They and ε are means over polarisations. The film is free-standing and has that mean ε, and the sunlight is AM1.5G. The sphere is far smaller than the wavelength, and a value for a range is a mean over photon energy."], "caution": "Some of these results are doubtful; see the notes after them.", "values": {"unscreened_plasma_energy_of_free_electrons_eV": null, "polarisation_of_plasmon_and_onset": "none, as they are those of the mean ε", "lowest_plasmon_eV": null, "interband_onset_eV": null, "reflectance_percent": {"450 nm": 24, "550 nm": 23, "633 nm": 23, "650 nm": 22}, "permittivity_at_633_nm": {"ε1": 7.4, "ε2": 1.9}, "interband_ε2": {"0.5 eV": 1.2, "0.75 eV": 1.1, "1 eV": 1.5, "1.25 eV": 1.7, "1.5 eV": 1.8, "2 eV": 1.9, "3 eV": 2.9, "5 eV": 5.9}, "colour_CIELAB": {"L*": 55, "a*": 0, "b*": -2, "C*": 2}, "sunlight_absorbed_by_an_opaque_piece_percent": 77, "daylight_through_a_10_nm_film_percent": 72, "width_of_hyperbolic_range_eV": 0.0, "absorption_of_a_small_sphere_in_water_um2_per_um3": {"400 to 700 nm": 4.6, "700 to 1350 nm": 2.0}, "mean_interband_ε2_from_800_to_2500_nm": 1.5}, "structure": {"cell": {"a": 6.108, "b": 3.805, "c": 13.996}, "sites": [["Cd", "4c", 0.1328, 0.25, 0.1899], ["Cd", "4c", 0.2915, 0.25, 0.9127], ["O", "4c", 0.2764, 0.25, 0.3299], ["Se", "4c", 0.2359, 0.25, 0.5706]], "relaxed_in": "r²SCAN", "starting_structure": "a calculated one from the Open Quantum Materials Database"}, "ground_state": {"method": "r²SCAN", "program": "dft", "energy_above_hull_meV_per_atom": 115, "magnetic_order": "none"}, "notes_on_the_results": {"notes": ["In this method it is a semimetal, whose few free carriers depend on how the Fermi level is smeared. Their plasma energy comes out about 0.2 eV (0.2 along a, 0.3 along b and 0.1 along c), which is too rough to count as a value, and the plasmon gets none either.", "Up to 8 eV, the mean ε₂ of the transitions between bands has local peaks of 8.6 at 4.0 eV and 5.9 at 6.1 eV. It is already over 1 at 0.3 eV, the lowest energy that is looked at, so no onset is given.", "The absorption of a small sphere of it in water has no strong, clear peak between 0.5 and 5 eV, but rises to 44 μm² per μm³ by 5 eV. The sphere's plasmon needs ε₁ near −3.5 and a small ε₂.", "From 7.04 eV to 7.77 eV, ε₁ is negative for one polarisation and positive for another. But to count as hyperbolic it has to be larger in size than ε₂ in both, and no such range is 0.05 eV wide. Within that stretch it comes nearest at 7.56 eV, where ε is 0.77 + 4.0i along a, 0.48 + 4.1i along b and −0.49 + 3.8i along c.", "The remaining notes are on the crystal's structure and ground state.", "Another structure of this formula, one from Alexandria in space group I-42d, lies 31 meV per atom below the crystal.", "The ground state's bands, in r²SCAN, touch or overlap only slightly, and that functional can close a real gap."]}, "run_times": {"this_property": ["r²SCAN single point with independent-particle optics (16 atoms, 216 k-points, 108-point k-mesh for the optics, 218 bands, k·p interpolation between the k-points): 50 s on 16 vCPUs (AMD EPYC)."]}}